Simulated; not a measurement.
{"formula": "ZnTiO3", "space_group": "R-3", "property": "core-level shift in X-ray photoemission", "of": {"line": "Zn 2p", "reference": "zinc, in space group 194"}, "method": {"name": "r²SCAN without spin–orbit coupling, with a core electron taken out of one atom in a supercell of 80 atoms, and the valence electrons relaxed (ΔSCF). Our own script subtracts the reference crystal's result", "program": "VASP 6.6.1, with our DFT code and pydefect 0.10.1 for a charged supercell's images", "known_error": "In our tests on 16 lines of oxides with a gap, 11 shifts were 0.4 to 1.5 eV above the measured ones, by 1.1 on average, and the others, which were Ti's and those of the narrow-gap Bi₂O₂Se, were up to 0.8 below them."}, "notes": ["The hole leaves the supercell charged. The screening part includes a correction of +0.42 eV for its periodic images, with the electrons' permittivity of 4.6 to 5.7 that our DFT code gives in r²SCAN.", "Counted from the valence band's top, as the known error's measurements of such crystals are too, a shift tells as much of that top as of the atom's charge. Counted from the Fermi level, as most spectra are, the line would lie higher by up to that top's real distance from the conduction band. The top is r²SCAN's, whose error differs between kinds of state, so a small shift between two crystals with unlike tops may be the functional's.", "A positive shift is a higher binding energy than the reference's. The initial-state part is from the level's depth in the ground state, and the screening part is positive where the hole is screened less well than in the reference. Satellites, vibrations and surfaces are left out.", "The level's depth is from the crystal's own cell, and the screening part from two runs of the supercell with the same settings, with the hole and without. There the hole's atom is a species of its own, and the others may have softer PAW files.", "The reference was calculated at its measured structure.", "The remaining notes are on the crystal's structure and ground state.", "In a wide-gap oxide of Ti, V, Nb, Ta, Mo or W, the gap in r²SCAN is typically 0 to 15% below the measured edge of absorption, by our tests."], "caution": "The crystal's structure or ground state is in some doubt; see the notes after the results.", "values": {"binding_energy_from_the_valence_band_top_eV": 1019.27, "binding_energy_shift_eV": -2.53, "initial_state_part_eV": -4.44, "screening_part_eV": 1.91, "counted_from": "the valence band's top", "reference_counted_from": "the Fermi level"}, "structure": {"cell": {"a": 5.071, "c": 13.874}, "sites": [["Zn", "6c", 0, 0, 0.1395], ["Ti", "6c", 0, 0, 0.3542], ["O", "18f", 0.0163, 0.3702, 0.9209]], "relaxed_in": "r²SCAN", "starting_structure": "a calculated one from the Materials Project"}, "ground_state": {"method": "r²SCAN", "program": "our DFT code", "energy_above_hull_meV_per_atom": 9, "magnetic_order": "none"}, "notes_on_the_results": {"notes": ["The remaining notes are on the crystal's structure and ground state.", "Only estimates put some other structures of this formula higher, so one may still be lower. They rest partly on a stored DFT result in our DFT code's r²SCAN, and partly on structures that a learned potential relaxed, and DFT didn't."]}, "run_times": {"this_property": ["Our DFT code, r²SCAN DFPT permittivity and Born charges with their ground state (10 atoms, 98 k-points, 98-point k-mesh for the density and further k-points of its own for the field's response): 6 s on 16 vCPUs (AMD EPYC).", "pydefect, image-charge correction: 1 s on 4 vCPUs (AMD EPYC).", "Its runs, timed or not, include those on its reference."]}}